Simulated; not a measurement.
{"formula": "Bi2WO6", "space_group": "Aea2", "property": "Seebeck coefficient against doping and temperature", "of": {"carriers": "electrons"}, "method": {"name": "Boltzmann equation at a constant relaxation time, on HSE06's bands with spin–orbit coupling, as our own script fitted them to its levels and r²SCAN's", "program": "The DFT code and BoltzTraP2 26.3.1", "known_error": "In our only tests with gaps over 1 eV in r²SCAN, on three oxides and TiCoSb, whose gaps reach 2.2 eV, it fell short of all 14 measured coefficients, typically by a third. Our checks add no k-points between the lines that a note describes, so a value can occasionally be off by several times what they show, above all where many bands cross near an edge, as in a supercell."}, "notes": ["Each mass is that of one parabolic band with as many electrons and the same conductivity or Seebeck coefficient.", "While one sign of carrier conducts, the coefficient depends on how the relaxation time changes with energy, and not on its length. The second set of values has scattering in proportion to the density of states, which in doped crystals missed measurements by more, nearly always falling short, and sometimes had the wrong sign.", "The highest power factor is sought among the dopings of 10¹⁷ to 10²¹ per cm³ that give the coefficient the carriers' own sign, and leave the Fermi level within 0.5 eV of the gap.", "Doping only moves the Fermi level in the static crystal's bands, which is crude at 10²¹ per cm³. Phonon drag and polarons are left out, and whether the crystal can be so doped or so heated isn't calculated."], "caution": "Some of these results are doubtful; see the notes after them.", "structure": {"cell": {"a": 5.496, "b": 16.562, "c": 5.518}, "sites": [["Bi", "8b", 0.0246, 0.1733, 0], ["W", "4a", 0, 0, 0.463], ["O", "8b", 0.0774, 0.1071, 0.3889], ["O", "8b", 0.2341, 0.2494, 0.7131], ["O", "8b", 0.2434, 0.4795, 0.1703]], "relaxed_in": "r²SCAN", "starting_structure": "a calculated one from the Materials Project"}, "values": {"net_doping_per_cm3": [1e+18, 1e+19, 1e+20, 1e+21], "seebeck_coefficient_microvolt_per_K": {"300 K": [-545, -348, -162, -34], "600 K": [-626, -428, -233, -65], "900 K": [-669, -470, -274, -92]}, "seebeck_coefficient_with_scattering_by_density_of_states_microvolt_per_K": {"300 K": [-493, -299, -133, -34], "600 K": [-597, -399, -211, -60], "900 K": [-648, -450, -256, -78]}, "seebeck_coefficient_by_axis_microvolt_per_K": {"a": {"300 K": [-544, -347, -161, -37], "600 K": [-627, -429, -235, -69], "900 K": [-672, -474, -277, -95]}, "b": {"300 K": [-474, -278, -97, null], "600 K": [-566, -369, -182, null], "900 K": [-647, -450, null, null]}, "c": {"300 K": [-549, -352, -165, -33], "600 K": [-626, -428, -233, -63], "900 K": [-668, -469, -272, -89]}}, "conductivity_over_relaxation_time_1e18_per_ohm_m_s": {"300 K": [0.027, 0.26, 2.5, 21], "600 K": [0.024, 0.24, 2.3, 21], "900 K": [0.023, 0.23, 2.2, 21]}, "conductivity_over_relaxation_time_by_axis_1e18_per_ohm_m_s": {"a": {"300 K": [0.028, 0.27, 2.6, 23], "600 K": [0.025, 0.25, 2.4, 23], "900 K": [0.024, 0.24, 2.4, 23]}, "b": {"300 K": [0.0022, 0.021, 0.14, null], "600 K": [0.0012, 0.012, 0.096, null], "900 K": [0.0009, 0.009, null, null]}, "c": {"300 K": [0.05, 0.5, 4.8, 41], "600 K": [0.046, 0.46, 4.5, 40], "900 K": [0.043, 0.43, 4.3, 39]}}, "fermi_level_above_the_conduction_band_bottom_eV": {"300 K": [-0.1, -0.04, 0.04, 0.25], "600 K": [-0.25, -0.13, 0.0, 0.25], "900 K": [-0.42, -0.25, -0.06, 0.24]}, "conductivity_mass_in_electron_masses": {"300 K": [1.1, 1.1, 1.1, 1.3], "600 K": [1.2, 1.2, 1.2, 1.3], "900 K": [1.2, 1.2, 1.3, 1.3]}, "seebeck_mass_in_electron_masses": {"300 K": [1.5, 1.5, 1.5, 1.1], "600 K": [1.4, 1.4, 1.4, 1.1], "900 K": [1.3, 1.3, 1.3, 1.1]}, "highest_power_factor_over_relaxation_time_1e10_W_per_m_K2_s": {"300 K": 6.6, "600 K": 15, "900 K": 22}, "doping_at_that_power_factor_per_cm3": {"300 K": 1e+20, "600 K": 3e+20, "900 K": 4e+20}, "seebeck_coefficient_at_that_power_factor_microvolt_per_K": {"300 K": -157, "600 K": -160, "900 K": -164}, "gap_of_these_bands_eV": 3.27}, "ground_state": {"method": "r²SCAN", "program": "dft", "energy_above_hull_meV_per_atom": 0, "magnetic_order": "none"}, "notes_on_the_results": {"notes": ["The bands are r²SCAN's, corrected by a fit to HSE06's own levels at 36 k-points. Near the edges the fit misses a point that is left out of it by about 5 meV, on average.", "The bands have a gap of 3.27 eV, against a gap of 2.47 eV in r²SCAN with spin–orbit coupling.", "Within 0.3 eV of their bottom, the conduction bands have minima at a point near k = (0.14, 1, 0) (2 valleys, with one spin). Here k is in the reciprocal axes of the conventional cell. Valleys with a barrier of under 15 meV between them count as one. Where the coupling parts the spins, a valley that is named for a point may lie beside it. Where two bands cross, the interpolation can make the crossing look like a valley.", "The sums count the calculated bands' states within 1.2 eV of the band edges, with BoltzTraP2's limit on the Fermi function's argument (fd._FD_XMAX) set to 60. For the second set, our script finds the mean squared velocity at each energy in bins of 0.005 meV, on up to eight randomly shifted k-meshes.", "BoltzTraP2 interpolated the bands from 647 k-points that symmetry leaves distinct, and misses further points near the edges by about 1 meV. The crystal's lattice planes lie up to 8.3 Å apart, so each k-point near a band edge was put on a line of 16 across the zone, at right angles to those planes. As a check, the sums were repeated with lines of half as many, and with a Fourier series that is smoother from one line to the next, each time with other random shifts. That changes the given tables of Seebeck coefficients and conductivities by 2% or less, with a coefficient's size taken as at least 86 μV/K and at most 500. The values along an axis are null wherever it conducts under 2% as well as the best, since the fit's errors of a few meV can exceed the bands' own dispersion along it.", "The values without an axis are for grains of all orientations side by side. It can conduct under 5% as well along b as it does at best, so the coefficient there is of little use.", "The remaining notes are on the crystal's structure and ground state.", "Without spin–orbit coupling, a wide gap in r²SCAN of an oxide of Bi is typically within about 10% of the measured edge of absorption."]}, "run_times": {"this_property": ["r²SCAN+SOC single point with band energies, 12 runs (18 atoms, 36 k-points): from 21 s (bands at 6 k-points) to 6.3 min (bands at 83 k-points) on 16 vCPUs, summing to 31 min.", "Gaussian-process model of a hybrid's correction to the bands, 3 runs: 2 s each on 4 vCPUs (Intel Xeon), summing to 6 s.", "HSE06+SOC single point with band energies, 2 runs (18 atoms, 15 k-points, light settings): 12 min (bands at 12 k-points) and 25 min (bands at 18 k-points) on 16 vCPUs.", "BoltzTraP2, band interpolation and Boltzmann transport, 3 runs (18 atoms, 26 bands): from 39 s to 52 s (both of those: 647 irreducible k-points) on 4 vCPUs (AMD EPYC), summing to 2.2 min.", "BoltzTraP2, band interpolation and search for valleys (18 atoms, 26 bands, 240 irreducible k-points): 5 s on 4 vCPUs (AMD EPYC).", "Together these used 18 vCPU-hours."]}}